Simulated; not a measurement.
{"material": "amorphous GeO₂", "defect": "Ir in place of Ge", "method": "These results are calculated by density functional theory, in the hybrid HSE06 unless a key names another functional. The film is modelled by 6 periodic cells, with no surface, which were chosen from 11 for a low energy and a wide gap. First the learned potential PET-MAD-S 1.6 quenched them from the melt at about 60 K/ps, with springs to keep hot anions from pairing. r²SCAN then aged each by keeping whichever of over 100 local disturbances lowered it, and r²SCAN+rVV10 relaxed it to zero stress. Plain r²SCAN then relaxed its atoms once more. Each site is a random Ge atom of a cell. The film only relaxes about the defect, and isn't melted or annealed with it, so an impurity that was there during growth may be bonded otherwise. Our plane-wave PAW DFT code relaxed each charge at fixed volume and spin, first in r²SCAN (500 eV) from distorted starts and from the neighbouring charges' structures, and then in HSE06 (450 eV) from the best of those, at the k-point (¼, ¼, ¼), with Γ too for the band edges. Spin–orbit coupling and zero-point motion are left out. Charged cells have Kumagai and Oba's correction, and vertical levels that of Gake et al., both in our own code, with the film's dielectric constants from perturbation theory in r²SCAN, at Γ in one to three of its cells.", "known_error": "In our tests, mostly on vacancies, H and main-group guests in oxides and nitrides, a site's thermodynamic level in HSE06 moved by 0.05 eV in VASP at the same structures (root mean square), by 0.2 in a cell four times as large, and by 0.2 with 60% more starts, which moved a mean of six sites by 0.1. Most hardly moved, and a few by 1 eV or more. Those starts moved HSE06's vertical levels by 0.4 eV, and formation energies in both HSE06 and r²SCAN by 0.2, apart from two sites in Si₃N₄. Where we compared them, HSE06's gaps of such cells lay from about 1.5 eV under measured ones (SiO₂ and AlN) to about 1 over (Nb₂O₅), so whether a level near an edge is in a real film's gap isn't settled.", "check_against_measurements": "In HSE06, eleven vertical levels in amorphous oxides were 0.9 eV from measured absorption, photoemission and detrapping energies (root mean square), which misses our bar of 0.6, though an absorption also has the attraction that these leave out. The error in a change was 1.2 eV, against 2.1 for predicting none. HSE06's thermodynamic levels in two silicate glasses failed against redox potentials in melts: under 80% of pairs were in order, and changes were worse than predicting none. A melt compensates each charge and these cells don't, and the errors follow the defect's charge, by about 1 eV for each unit.", "definitions": "A level is the Fermi level at which two relaxed charges are equal in energy, whatever barrier lies between them. A vertical level keeps the atoms of its first charge, and has no attraction between electron and hole. Each method's edges are its own highest filled and lowest empty levels of the same cell with nothing added. They can be tail states, and they and the film's own traps can lie on the miscoordinated atoms that a fast quench leaves. U is the level at which a charge gains an electron less that at which it loses one. It is given only at sites where every carrier is on or beside the defect, and the spin on the Ir changes in both steps with no bond between anions made or broken, so its mean needn't be the difference of the mean levels. A carrier counts as spread if under about half of it lies in a sphere of 15 atoms' volume. So small a cell can't hold a shallow, hydrogen-like state. A state with no unpaired electron is spin-restricted. Each method has its own state of each charge, which is the lowest that it found, except that one with a spread carrier has to be 0.7 eV lower to count, and one with a carrier trapped elsewhere 0.5 eV. Charges that weren't tried can be lower, as the film itself can trap further carriers. A bond is any contact within 0.45 Å of the covalent radii's sum that no third atom bridges at over 80°. Formation energies have the Fermi level at the method's own valence edge, and exchange atoms with fcc Ir and Ge. They leave out what the glass itself gained, where undoing the defect shows a gain. If the Ir held all the change, its formal valence would be the charge plus 4. An atom's spin or share is that in its Voronoi cell.", "charges_tried": ["+1", "0", "−1", "−2"], "charges_left_out_as_too_large_for_the_cell": ["−3"], "site": "6 of 6", "place_angstrom": [1.4, 2.48, 8.1], "bonds_of_the_Ge_that_was_there_in_r2scan": "O at 1.72, O at 1.74, O at 1.74, O at 1.75 Å", "the_host_cells_atoms_by_number_of_bonds_in_r2scan": {"Ge": {"4": 36}, "O": {"2": 72}}, "structure_before_relaxing_made_from_the_r2scan_host": {"lattice_angstrom": [[12.216, -0.336, -0.375], [-0.352, 12.298, 0.174], [-0.378, 0.186, 11.481]], "positions_angstrom": {"Ge1": [4.86, 0.44, 0.19], "Ge2": [6.83, 8.52, 10.1], "Ge3": [-0.54, 3.35, 10.43], "Ge4": [0.73, 9.36, 10.86], "Ge5": [4.32, 2.21, 8.97], "Ge6": [9.07, 8.0, 1.31], "Ge7": [1.39, 0.42, 5.83], "Ge8": [5.92, 10.61, 8.27], "Ge9": [1.84, 3.31, 5.37], "Ge10": [2.24, 6.26, 4.77], "Ge11": [11.34, 9.26, 7.46], "Ge12": [0.03, 0.58, 3.05], "Ge13": [2.13, 7.08, 8.0], "Ge14": [7.05, 9.04, 5.98], "Ge15": [1.27, 8.75, 3.51], "Ge16": [6.58, 1.39, 7.22], "Ge17": [6.08, 2.75, 1.65], "Ge18": [10.29, 5.98, 3.48], "Ge19": [3.29, 4.46, 1.14], "Ge20": [4.14, 5.23, 9.86], "Ge21": [1.81, 9.72, 6.42], "Ge22": [4.03, 10.02, 10.54], "Ge23": [-0.35, 6.58, 10.3], "Ge24": [3.63, 7.49, 2.4], "Ge25": [1.88, 1.79, 1.03], "Ge26": [6.91, 4.95, 11.27], "Ge27": [7.38, 5.02, 2.96], "Ge28": [11.21, 3.07, 3.67], "Ge29": [9.01, 1.97, 5.55], "Ge30": [6.43, 7.96, 3.19], "Ge31": [9.42, 6.96, 6.29], "Ge32": [11.46, 10.01, 1.29], "Ge33": [9.22, 1.82, 8.48], "Ge34": [9.28, 11.52, 6.87], "Ge35": [8.71, 6.24, 9.04], "O36": [11.63, 1.87, 2.5], "O37": [2.03, 3.4, 1.7], "O38": [2.29, 3.55, 7.04], "O39": [2.88, 4.55, 10.86], "O40": [0.54, 10.41, 0.48], "O41": [0.18, 3.42, 8.85], "O42": [-0.02, 9.72, 9.33], "O43": [9.75, 2.62, 7.01], "O44": [10.88, 11.55, 1.84], "O45": [1.59, 0.6, 2.27], "O46": [3.52, 6.52, 8.88], "O47": [2.37, 8.69, 2.14], "O48": [0.56, 1.89, -0.12], "O49": [5.15, 1.23, 10.16], "O50": [9.58, 0.33, 5.34], "O51": [1.99, 6.26, 6.47], "O52": [7.41, 7.42, 8.84], "O53": [8.11, 7.6, -0.08], "O54": [2.33, 1.67, 4.97], "O55": [-0.35, 4.98, 11.04], "O56": [7.47, 2.04, 8.59], "O57": [10.27, 6.95, 2.03], "O58": [6.99, 3.31, 3.04], "O59": [6.51, 3.29, 11.62], "O60": [4.78, 3.91, 1.82], "O61": [9.41, 0.08, 8.22], "O62": [2.63, 1.84, 9.15], "O63": [5.15, 8.23, 2.01], "O64": [6.4, 11.95, 7.29], "O65": [4.89, 1.72, 7.39], "O66": [8.73, 5.37, 3.98], "O67": [9.08, 5.65, 7.42], "O68": [2.01, 11.43, 6.69], "O69": [8.31, 10.18, 6.35], "O70": [6.22, 6.23, 3.46], "O71": [10.04, 9.28, 0.63], "O72": [10.02, 8.15, 7.45], "O73": [4.78, 3.89, 8.95], "O74": [5.81, 9.23, 7.19], "O75": [5.75, 1.04, 1.59], "O76": [2.24, 9.49, 4.76], "O77": [9.56, 2.81, 4.15], "O78": [-0.15, 12.2, 4.83], "O79": [3.34, 1.26, 0.28], "O80": [10.88, 10.87, 7.05], "O81": [10.2, 6.75, 9.81], "O82": [3.65, 7.04, 4.11], "O83": [11.3, 4.65, 2.97], "O84": [0.3, 7.75, 11.42], "O85": [0.6, 6.76, 8.8], "O86": [2.43, 4.57, 4.33], "O87": [7.99, 8.47, 2.6], "O88": [8.1, 4.91, 10.01], "O89": [4.17, 11.19, 11.86], "O90": [10.01, 2.49, 9.87], "O91": [5.13, 8.65, 10.6], "O92": [2.62, 8.74, 7.64], "O93": [0.89, 7.09, 3.99], "O94": [7.26, 2.0, 5.72], "O95": [0.08, 3.34, 5.4], "O96": [2.45, 9.33, 10.61], "O97": [4.36, 10.87, 9.03], "O98": [10.63, 6.73, 5.05], "O99": [-0.19, 9.58, 3.14], "O100": [7.88, 5.41, 1.32], "O101": [7.87, 7.52, 5.71], "O102": [6.14, 9.1, 4.48], "O103": [7.12, 10.16, 9.5], "O104": [0.17, 9.12, 6.52], "O105": [5.48, 5.87, 10.8], "O106": [0.64, 1.18, 7.22], "O107": [3.06, 6.14, 1.46], "Ir108": [1.4, 2.48, 8.1]}}, "gap_in_hse06_ev": 5.16, "gap_in_r2scan_ev": 3.88, "levels": [{"charges": "+1/0", "above_valence_edge_in_hse06_ev": 2.57, "below_conduction_edge_in_hse06_ev": 2.59, "above_valence_edge_in_r2scan_ev": 1.74}, {"charges": "0/−1", "above_valence_edge_in_hse06_ev": 3.83, "below_conduction_edge_in_hse06_ev": 1.33, "above_valence_edge_in_r2scan_ev": 3.03}, {"charges": "−1/−2", "above_valence_edge_in_hse06_ev": 4.26, "below_conduction_edge_in_hse06_ev": 0.9, "above_valence_edge_in_r2scan_ev": 3.08}], "vertical_levels": [{"from_charge": "+1", "to_charge": "0", "above_valence_edge_in_hse06_ev": 4.25, "below_conduction_edge_in_hse06_ev": 0.91}, {"from_charge": "0", "to_charge": "+1", "above_valence_edge_in_hse06_ev": 0.49, "below_conduction_edge_in_hse06_ev": 4.67}, {"from_charge": "0", "to_charge": "−1", "above_valence_edge_in_hse06_ev": 4.91, "below_conduction_edge_in_hse06_ev": 0.25}, {"from_charge": "−1", "to_charge": "0", "above_valence_edge_in_hse06_ev": 2.74, "below_conduction_edge_in_hse06_ev": 2.42}, {"from_charge": "−1", "to_charge": "−2", "above_valence_edge_in_hse06_ev": 6.42, "below_conduction_edge_in_hse06_ev": -1.27, "notes_on_hse06": ["Here it lies within the conduction band."]}, {"from_charge": "−2", "to_charge": "−1", "above_valence_edge_in_hse06_ev": 2.28, "below_conduction_edge_in_hse06_ev": 2.88}], "u_by_charge_in_hse06_ev": {"0": 1.26, "−1": 0.43}, "states_in_hse06": [{"charge": "+1", "unpaired_electrons": 0, "carriers": "on or beside the defect", "lowest_of_the_charges_tried_at_fermi_levels": "below 2.57 eV", "formation_energy_in_r2scan_ev": 4.01, "correction_included_in_hse06_ev": 0.4, "bonds_of_the_added_Ir": "O at 1.79, O at 1.79, O at 1.82, O at 1.92 Å", "other_minima": [{"uncorrected_energy_over_this_in_hse06_ev": 0.55, "unpaired_electrons": 2}], "unpaired_electrons_tried_in_either_method": [0, 2, 4], "starts": {"HSE06": 2, "r²SCAN": 14}, "largest_force_ev_per_angstrom": 0.05, "relaxed_positions_of_atoms_that_moved_over_0.15_angstrom": {"Ge5": [4.49, 2.31, 8.93], "Ge7": [1.46, 0.36, 5.71], "O38": [2.22, 3.5, 7.21], "O41": [0.18, 3.62, 8.76], "O48": [0.68, 1.93, -0.39], "O54": [2.41, 1.69, 5.1], "O95": [0.06, 3.15, 5.44], "O106": [0.64, 0.93, 7.26], "Ir108": [1.27, 2.24, 8.3]}}, {"charge": "0", "unpaired_electrons": 3, "carriers": "on or beside the defect", "lowest_of_the_charges_tried_at_fermi_levels": "above 2.57 eV and below 3.83 eV", "formation_energy_in_r2scan_ev": 5.75, "bonds_of_the_added_Ir": "O at 1.86, O at 1.87, O at 1.88, O at 1.89 Å", "atoms_with_most_spin": [{"atom": "Ir108", "spin": 1.84}, {"atom": "O106", "spin": 0.29, "from_the_added_atom_angstrom": 1.9, "bonds": "Ge at 1.76, Ir at 1.88 Å"}, {"atom": "O41", "spin": 0.29, "from_the_added_atom_angstrom": 1.9, "bonds": "Ge at 1.75, Ir at 1.86 Å"}, {"atom": "O62", "spin": 0.26, "from_the_added_atom_angstrom": 1.9, "bonds": "Ge at 1.76, Ir at 1.87 Å"}], "other_minima": [{"uncorrected_energy_over_this_in_hse06_ev": 0.08, "unpaired_electrons": 1}], "unpaired_electrons_tried_in_either_method": [1, 3, 5], "starts": {"HSE06": 2, "r²SCAN": 21}, "largest_force_ev_per_angstrom": 0.015, "relaxed_positions_of_atoms_that_moved_over_0.15_angstrom": {"Ge1": [4.67, 0.45, 0.15], "Ge3": [-0.71, 3.06, 10.63], "Ge4": [0.76, 9.21, 10.88], "Ge5": [4.3, 2.5, 9.04], "Ge9": [2.0, 3.29, 5.32], "Ge10": [2.42, 6.23, 4.81], "Ge16": [6.49, 1.42, 7.35], "Ge19": [3.45, 4.58, 1.16], "Ge20": [4.27, 5.47, 9.89], "Ge23": [-0.28, 6.44, 10.13], "Ge28": [11.21, 3.12, 3.83], "Ge29": [9.05, 2.09, 5.88], "Ge33": [9.06, 1.71, 8.78], "Ge34": [9.24, 11.56, 7.01], "O36": [11.34, 1.73, 2.81], "O37": [2.5, 3.26, 1.74], "O38": [2.48, 3.26, 7.0], "O39": [2.96, 4.97, 10.92], "O40": [0.55, 10.24, 0.49], "O41": [-0.05, 2.0, 9.4], "O42": [0.03, 9.56, 9.34], "O43": [9.69, 2.62, 7.43], "O45": [1.57, 0.67, 2.46], "O46": [3.66, 6.72, 8.87], "O48": [0.32, 2.15, 0.57], "O49": [4.94, 1.39, 10.21], "O50": [9.6, 0.46, 5.58], "O51": [2.25, 6.14, 6.53], "O55": [-0.25, 4.74, 10.55], "O56": [7.32, 1.93, 8.81], "O59": [6.66, 3.26, 11.6], "O60": [5.07, 4.18, 1.59], "O61": [9.22, 0.0, 8.39], "O62": [2.61, 2.71, 9.48], "O64": [6.24, 11.99, 7.3], "O65": [4.81, 1.85, 7.5], "O68": [1.88, 11.52, 6.77], "O73": [4.95, 4.11, 9.03], "O75": [5.43, 1.2, 1.57], "O76": [2.16, 9.63, 4.77], "O77": [9.68, 3.08, 4.64], "O78": [-0.18, 12.06, 4.8], "O79": [2.96, 0.79, 0.15], "O80": [10.82, 10.91, 7.31], "O81": [10.29, 6.65, 9.69], "O82": [3.73, 7.21, 4.22], "O83": [11.16, 4.59, 2.9], "O84": [0.4, 7.55, 11.32], "O85": [0.69, 6.69, 8.68], "O86": [2.75, 4.55, 4.39], "O90": [9.8, 2.34, 10.22], "O93": [1.01, 7.05, 4.13], "O94": [7.3, 2.12, 5.97], "O95": [0.3, 3.69, 5.31], "O105": [5.67, 5.99, 10.8], "O106": [0.38, 1.44, 6.84], "O107": [3.0, 6.1, 1.81], "Ir108": [1.31, 2.37, 8.18]}}, {"charge": "−1", "unpaired_electrons": 2, "carriers": "on or beside the defect", "lowest_of_the_charges_tried_at_fermi_levels": "above 3.83 eV and below 4.26 eV", "formation_energy_in_r2scan_ev": 8.78, "correction_included_in_hse06_ev": 0.18, "bonds_of_the_added_Ir": "O at 1.92, O at 1.92, O at 1.94, O at 1.96 Å", "atoms_with_most_spin": [{"atom": "Ir108", "spin": 1.42}, {"atom": "O38", "spin": 0.15, "from_the_added_atom_angstrom": 1.9, "bonds": "Ge at 1.73, Ir at 1.94 Å"}, {"atom": "O62", "spin": 0.15, "from_the_added_atom_angstrom": 1.9, "bonds": "Ge at 1.74, Ir at 1.92 Å"}, {"atom": "O41", "spin": 0.13, "from_the_added_atom_angstrom": 1.9, "bonds": "Ge at 1.72, Ir at 1.92 Å"}], "other_minima": [{"uncorrected_energy_over_this_in_hse06_ev": 0.42, "unpaired_electrons": 2}, {"uncorrected_energy_over_this_in_hse06_ev": 0.51, "unpaired_electrons": 0}], "unpaired_electrons_tried_in_either_method": [0, 2, 4], "starts": {"HSE06": 3, "r²SCAN": 22}, "largest_force_ev_per_angstrom": 0.013, "relaxed_positions_of_atoms_that_moved_over_0.15_angstrom": {"Ge1": [4.66, 0.43, 0.1], "Ge3": [-0.69, 3.01, 10.6], "Ge4": [0.75, 9.19, 10.87], "Ge5": [4.19, 2.51, 9.01], "Ge7": [1.21, 0.48, 5.87], "Ge9": [2.02, 3.31, 5.44], "Ge10": [2.4, 6.2, 4.78], "Ge16": [6.48, 1.43, 7.39], "Ge17": [6.13, 2.78, 1.51], "Ge19": [3.46, 4.61, 1.06], "Ge20": [4.31, 5.49, 9.82], "Ge21": [1.7, 9.82, 6.45], "Ge23": [-0.24, 6.4, 10.14], "Ge28": [11.26, 3.13, 3.9], "Ge29": [9.05, 2.1, 5.9], "Ge33": [9.09, 1.69, 8.81], "O36": [11.42, 1.74, 2.89], "O37": [2.59, 3.24, 1.62], "O38": [2.54, 3.37, 7.09], "O39": [2.94, 5.2, 10.86], "O40": [0.56, 10.22, 0.5], "O41": [-0.2, 1.95, 9.33], "O42": [-0.02, 9.55, 9.36], "O43": [9.67, 2.64, 7.44], "O44": [11.03, 11.56, 1.79], "O45": [1.65, 0.73, 2.49], "O46": [3.75, 6.71, 8.73], "O48": [0.33, 2.13, 0.58], "O49": [4.91, 1.38, 10.17], "O50": [9.55, 0.46, 5.57], "O51": [2.18, 6.19, 6.49], "O55": [-0.25, 4.72, 10.59], "O56": [7.35, 1.9, 8.84], "O59": [6.73, 3.23, 11.57], "O60": [5.11, 4.21, 1.41], "O61": [9.23, -0.02, 8.39], "O62": [2.57, 2.76, 9.59], "O64": [6.24, 12.0, 7.31], "O65": [4.81, 1.85, 7.5], "O68": [1.81, 11.52, 6.83], "O73": [4.97, 4.07, 9.07], "O75": [5.41, 1.21, 1.52], "O76": [2.15, 9.62, 4.78], "O77": [9.69, 3.08, 4.66], "O78": [-0.14, 12.02, 4.82], "O79": [2.94, 0.67, 0.16], "O80": [10.81, 10.87, 7.26], "O81": [10.33, 6.64, 9.64], "O82": [3.73, 7.2, 4.22], "O83": [11.16, 4.57, 2.92], "O84": [0.39, 7.53, 11.34], "O85": [0.75, 6.7, 8.72], "O86": [2.75, 4.53, 4.41], "O90": [9.79, 2.34, 10.26], "O93": [1.01, 7.03, 4.08], "O94": [7.28, 2.13, 5.99], "O95": [0.33, 3.79, 5.38], "O105": [5.72, 6.0, 10.71], "O106": [0.19, 1.43, 6.9], "O107": [3.0, 6.06, 1.86], "Ir108": [1.29, 2.39, 8.2]}}, {"charge": "−2", "unpaired_electrons": 1, "carriers": "on or beside the defect", "lowest_of_the_charges_tried_at_fermi_levels": "above 4.26 eV", "formation_energy_in_r2scan_ev": 11.86, "correction_included_in_hse06_ev": 0.69, "bonds_of_the_added_Ir": "O at 1.86, O at 1.92, O at 2.02, O at 2.17, Ge at 2.39 Å", "atoms_with_most_spin": [{"atom": "Ir108", "spin": 0.66}, {"atom": "O62", "spin": 0.14, "from_the_added_atom_angstrom": 1.9, "bonds": "Ge at 1.84, Ir at 1.86 Å"}], "unpaired_electrons_tried_in_either_method": [1, 3], "starts": {"HSE06": 1, "r²SCAN": 18}, "largest_force_ev_per_angstrom": 0.016, "relaxed_positions_of_atoms_that_moved_over_0.15_angstrom": {"Ge1": [4.54, 0.42, -0.1], "Ge2": [6.91, 8.46, 9.99], "Ge3": [-0.77, 2.92, 10.57], "Ge4": [0.75, 8.79, 10.57], "Ge5": [3.73, 2.62, 8.71], "Ge6": [9.18, 8.05, 1.21], "Ge7": [1.17, 0.66, 6.33], "Ge8": [5.81, 10.53, 8.15], "Ge9": [1.97, 3.4, 5.8], "Ge10": [2.44, 6.29, 5.03], "Ge12": [0.19, 0.64, 3.33], "Ge13": [2.46, 7.5, 7.99], "Ge14": [7.03, 9.1, 5.76], "Ge15": [1.29, 8.75, 3.67], "Ge16": [6.3, 1.41, 7.36], "Ge17": [6.07, 2.74, 1.33], "Ge18": [10.28, 5.93, 3.33], "Ge19": [3.36, 4.64, 0.95], "Ge20": [4.29, 5.61, 9.75], "Ge21": [1.77, 10.0, 6.43], "Ge23": [-0.43, 5.93, 10.34], "Ge24": [3.63, 7.43, 2.58], "Ge26": [7.05, 4.84, 11.03], "Ge27": [7.38, 4.95, 2.71], "Ge28": [11.25, 3.11, 4.01], "Ge29": [8.96, 2.09, 5.9], "Ge30": [6.45, 7.89, 3.04], "Ge31": [9.39, 7.01, 6.1], "Ge32": [11.7, 9.85, 1.29], "Ge33": [8.95, 1.5, 8.75], "Ge35": [8.78, 6.14, 8.81], "O36": [11.39, 1.73, 2.96], "O37": [2.26, 3.36, 1.15], "O38": [2.44, 3.54, 7.47], "O39": [2.92, 5.46, 10.81], "O40": [0.66, 9.77, 0.49], "O41": [0.45, 5.06, 9.02], "O42": [-0.39, 9.73, 9.54], "O43": [9.59, 2.53, 7.47], "O44": [11.5, 11.48, 1.92], "O45": [1.74, 1.17, 2.73], "O46": [3.97, 6.94, 8.69], "O47": [2.42, 8.64, 2.34], "O48": [0.26, 1.66, 0.33], "O49": [4.48, 1.44, 9.9], "O50": [9.58, 0.51, 5.48], "O51": [2.17, 6.33, 6.73], "O52": [7.49, 7.36, 8.73], "O53": [8.39, 7.68, -0.28], "O54": [2.27, 1.73, 5.43], "O55": [-0.95, 4.55, 11.31], "O56": [7.21, 1.75, 8.83], "O57": [10.28, 6.85, 1.85], "O58": [6.94, 3.25, 2.78], "O59": [6.68, 3.17, 11.39], "O60": [4.97, 4.09, 1.28], "O61": [9.1, -0.16, 8.19], "O62": [2.15, 2.5, 9.64], "O63": [5.09, 8.1, 1.94], "O64": [6.01, 11.99, 7.23], "O65": [4.66, 1.98, 7.33], "O66": [8.7, 5.34, 3.74], "O67": [9.01, 5.65, 7.13], "O68": [1.78, 11.61, 7.08], "O69": [8.2, 10.35, 6.0], "O70": [6.23, 6.15, 3.26], "O71": [10.05, 9.49, 0.83], "O72": [9.95, 8.2, 7.26], "O73": [4.65, 4.08, 9.03], "O74": [5.83, 9.22, 6.99], "O75": [5.41, 1.15, 1.28], "O76": [2.04, 9.94, 4.71], "O77": [9.65, 3.13, 4.71], "O78": [-0.13, 12.32, 5.14], "O79": [2.86, 0.49, 0.33], "O81": [10.35, 6.49, 9.44], "O82": [3.8, 7.14, 4.33], "O84": [0.27, 7.22, 11.33], "O85": [1.11, 7.72, 9.0], "O86": [2.63, 4.58, 4.7], "O87": [7.99, 8.38, 2.43], "O88": [8.19, 4.78, 9.74], "O89": [4.32, 11.24, 11.64], "O90": [9.79, 1.88, 10.19], "O91": [5.3, 8.64, 10.69], "O92": [2.95, 8.99, 7.2], "O93": [1.07, 7.13, 4.3], "O94": [7.21, 2.1, 6.01], "O95": [0.2, 3.58, 5.68], "O96": [2.51, 9.16, 10.72], "O97": [4.29, 10.64, 8.98], "O98": [10.57, 6.79, 4.84], "O99": [-0.25, 9.3, 3.16], "O100": [7.97, 5.3, 1.09], "O101": [7.86, 7.59, 5.5], "O102": [6.14, 9.1, 4.26], "O103": [7.09, 10.07, 9.28], "O104": [0.25, 9.18, 6.66], "O105": [5.77, 5.96, 10.61], "O106": [0.41, 1.46, 7.68], "O107": [2.98, 5.93, 2.01], "Ir108": [0.69, 3.18, 8.7]}}]}